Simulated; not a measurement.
{"formula": "BaZnO2", "space_group": "P3_121", "property": "point defect", "of": {"defect": "O vacancy"}, "method": {"name": "r²SCAN supercell at one k-point, searched from several starting structures in PBEsol, corrected for its size, and set against HSE06's band edges", "program": "VASP 6.6.1, with our DFT code for the band edges and the permittivity, and pydefect 0.10.1 for the correction", "known_error": "Seven anion vacancies' levels were 0.6 eV from measured ones on average; formation energies were 0.5 eV off for Schottky and Frenkel pairs, nearly all in halides, and a like calculation of neutral oxygen vacancies was 0.8 eV off."}, "notes": ["Charges from +2 to 0 were calculated, in a supercell of 72 atoms whose images lie 10.2 Å apart. There, at one mean-value k-point, away from Γ, VASP relaxed seven defect structures with PBEsol, and then, with r²SCAN, the best at each charge that the defect held. A relaxation stops, often at its first step in the second functional, once it is predicted to gain under 4 meV more in the first or 8 meV in the second, and that gain is counted. One that runs out of steps may have up to 50 meV left. The size correction (after Kumagai and Oba) uses a static permittivity of 13.2 to 14.4 by axis.", "The remaining notes are on the crystal's structure and ground state.", "The gap in r²SCAN is typically 20 to 30% too narrow, by our tests."], "caution": "Some of these results are doubtful; see the notes after them.", "values": {"host_band_gap_eV": 3.94, "stable_charges": [2, 1, 0], "further_charges_may_be_stable": true, "transition_levels": [{"charges": "+2/+1", "above_valence_band_eV": 2.01, "below_conduction_band_eV": 1.92}, {"charges": "+1/0", "above_valence_band_eV": 2.37, "below_conduction_band_eV": 1.57}], "formation_energy_with_fermi_level_at_valence_band_top_eV": {"+2": -3.04, "+1": -1.02, "0": 1.35}, "formation_energy_with_fermi_level_in_mid_gap_eV": 0.9, "growth_for_these_energies": {"favours_the_defect": "most", "chemical_potentials_from_elements_at_0_K_eV": {"O": -3.31}, "in_equilibrium_with": ["solid Ba₂ZnO₃ from the Materials Project", "solid BaZn₁₃ from the Materials Project"]}, "opposite_growth": {"chemical_potentials_from_elements_at_0_K_eV": {"O": -1.1}, "in_equilibrium_with": ["O₂ gas at 1000 K and 1 bar"], "adds_to_formation_energy_eV": 2.21}, "unpaired_electrons": {"+2": 0, "+1": 1, "0": 0}, "capture_of_a_carrier": {"charge_before": 1, "captures": "hole", "zero_phonon_line_eV": 2.01, "relaxation_energy_eV": 1.01, "mean_phonon_energy_meV": 35, "huang_rhys_factor": 28.6, "classical_barrier_to_nonradiative_capture_eV": 0.25, "emission_peak_if_radiative_eV": 1.01, "emission_width_at_300_K_eV": 0.58}}, "structure": {"cell": {"a": 5.88, "c": 6.729}, "sites": [["Ba", "3a", 0.3458, 0, "1/3"], ["Zn", "3b", 0.4162, 0, "5/6"], ["O", "6c", 0.1269, 0.7035, 0.9592]], "relaxed_in": "r²SCAN", "starting_structure": "a measured one from the Crystallography Open Database"}, "ground_state": {"method": "r²SCAN", "program": "our DFT code", "energy_above_hull_meV_per_atom": 0, "magnetic_order": "none"}, "notes_on_the_results": {"notes": ["Aligned by the mean electrostatic potential, HSE06's valence-band top lies 0.83 eV below r²SCAN's, and its conduction-band bottom 0.29 eV above r²SCAN's, whose gap is 2.82 eV with the supercell's settings. Unless it is said below, a deep level stays put while those edges move, so its depth changes by that edge's shift.", "At a charge of +2, its 2 nearest Zn (at first 1.92 to 2.02 Å away) move about 0.35 Å outwards. At a charge of +1, with one unpaired electron and 31% of the atoms' spin on one Zn, its 2 nearest Zn (at first 1.92 to 2.02 Å away) move by up to 0.2 Å outwards. At a charge of 0, its 2 nearest Zn (at first 1.92 to 2.02 Å away) move about 0.35 Å inwards.", "At a charge of +1 the defect can capture a hole from the valence-band top, which frees 2.01 eV. The atoms then move, by 4.9 amu^½ Å in mass-weighted distance, and give 1.01 eV to phonons, so the emission peaks at 1.01 eV. Of that relaxation, 0.28 eV is the correction for the cell's size, mostly for the ions' polarisation beyond it. The motion and its forces are only those within the cell. By the forces that set off that motion, the phonons' mean energy is 35 meV, and so the Huang–Rhys factor is 29. That makes the band 0.44 eV wide at half its height in the cold, and 0.58 eV at 300 K. The two states' parabolas cross 0.25 eV up, which is the classical barrier to capture without light. Any error in HSE06's gap passes into these energies. Stiff modes rule the phonons' mean energy, so the Huang–Rhys factor is a lower bound. In our tests in GaN, this method's emission peaks were 0.15 to 0.9 eV too low.", "No run was made at a negative charge, since the search stops where PBEsol shows no level of the defect's own for more electrons, so such a state isn't ruled out.", "O₂ is taken as no richer than at 1000 K and 1 bar, and all else is at 0 K. With the Fermi level less than 1.52 eV above the valence-band top its energy is below zero, so it would form until it had pushed the Fermi level back.", "HSE06 often makes so wide a gap too narrow, by a few tenths of an eV or, in the widest, by over 2 eV, so levels may lie further from one edge or both than is given, and one just inside the true gap may be missed. The edges' error also passes into the formation energies of charged states, and of those with a shallow or localised carrier."]}, "run_times": {"this_property": ["Our DFT code, r²SCAN single point (12 atoms, 4×4×4 k-mesh): 11 s on 4 vCPUs (Intel Xeon Platinum 8488C).", "Our DFT code, HSE06 single point with band energies (12 atoms, 4×4×4 k-mesh, bands at 1 k-point): 26 s on 16 vCPUs (AMD EPYC).", "Our DFT code, r²SCAN single point with band energies (12 atoms, 5×5×5 k-mesh, bands at 4 k-points): 8 s on 4 vCPUs (AMD EPYC 9R45).", "Our DFT code, r²SCAN DFPT Γ-point phonons, permittivity and Born charges with their ground state (12 atoms, 100 k-points, 100-point k-mesh for the density and further k-points of its own for the field's response): 86 s on 4 vCPUs (AMD EPYC 9R45).", "pydefect, finite-size charge corrections, 8 runs: 1 to 2 s each on 4 vCPUs (AMD EPYC), summing to 15 s.", "Its runs, timed or not, include those on the perfect crystal, and any on an element, but not those behind its hull of competing phases."]}}